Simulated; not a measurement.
{"formula": "In3AlAs4", "space_group": "P-43m", "property": "a dopant's or impurity's charge states, levels and formation energy", "of": {"defect": "V on Al's site"}, "series": ["Guests on Al's site in In3AlAs4 (P-43m)", "V on Al's site in different crystals"], "results": {"r²SCAN+rVV10": {"method": {"name": "r²SCAN+rVV10 supercell at one k-point, searched from several starting structures in PBEsol, corrected for its size, and set against HSE06's band edges, with the energies of the states that are stable or nearly so from a larger supercell of 96 atoms at four k-points", "program": "VASP 6.6.1 for the supercells and the alignment of the band edges, and our DFT code for the host's permittivities, gap in HSE06 and competing phases, with our own scripts for the search, the relaxations and the size correction", "known_error": "As it's run here, against 45 measured levels of 3d metals on a site (19 in Si or Ge), this method was 0.21 eV off on average, or 17% of the gap (101% at worst), and mostly too high, where guessing mid-gap is 24% off. Any that it didn't find in the gap (8) count as at its edge. That missed our pass mark, since it often mistook the change from one guest to another. As it's run here, 30 levels of 3d metals were 0.19 eV from measured ones on average, or 22% of their mean depth, and mostly too high. Any that it didn't find in the gap (1) count as at its edge. The tests of the method as it's run here weren't blind: the calculation, and our rules for which values count, were refined after results on those cases had been seen, though nothing was fitted to them. With earlier builds and no larger supercell, a blind test passed our mark on 28 levels of Ti to Cu, nearly all in tetrahedral semiconductors, whose depths were 0.18 eV from measured ones on average (21% of the mean depth), though both in gaps of over 3.5 eV were 0.8 eV too high. Formation energies were checked only for 8 interstitial 3d metals in Si, and were 0.43 eV (16%) from measured ones on average, and mostly too low.", "formation_energies": "They are VASP's, all lowered by 0.03 eV, which is our DFT code's difference from it on single points at a charge of 0, each with its own elements. That is because VASP's PAW files here are lighter."}, "values": {"host_band_gap_in_HSE06_eV": 1.04, "stable_charges": [1, 0], "transition_levels": [{"charges": "+1/0", "above_valence_band_eV": 0.02, "below_conduction_band_eV": 1.02}], "formation_energy_with_fermi_level_at_valence_band_top_eV": {"+2": 1.31, "+1": 1.13, "0": 1.15, "-1": 2.49}, "formation_energy_with_fermi_level_in_mid_gap_eV": 1.15, "growth_for_these_energies": {"favours_the_defect": "most", "chemical_potentials_from_elements_at_0_K_eV": {"V": -1.36, "Al": -1.22}, "in_equilibrium_with": ["the phases into which the crystal would decompose, in its place", "solid AlAs from the Materials Project", "solid VAs from the Materials Project"]}, "unpaired_electrons": {"+1": 1, "0": 2}}, "bader_charges": {"method": "Bader's partition of r²SCAN+rVV10's density in our DFT code, on VASP's structures and spins, in units of e. They are usually much smaller than formal charges.", "by_the_cell's_charge": {"+1": {"guest": 1.28, "atom_that_it_replaces": 2.08, "nearest_neighbours": [{"element": "As", "count": 4, "mean_charge": -0.9, "in_the_perfect_crystal": -1.15}]}, "0": {"guest": 1.25, "atom_that_it_replaces": 2.08, "nearest_neighbours": [{"element": "As", "count": 4, "mean_charge": -0.94, "in_the_perfect_crystal": -1.15}]}}}, "second_code": {"method": "Our DFT code repeated the stable states in r²SCAN+rVV10 as single points on VASP's structures and spins, with its own PAW files and its own energies of the elements. It then searched each for a lower electronic state, with the spin free and the atoms held. The structures, the band edges, any change in a larger supercell and any hydrogen-like estimate are taken from the first calculation, so those aren't checked.", "levels_above_valence_band": {"(+1/0)": {"VASP_eV": 0.02, "dft_eV": 0.02, "difference_as_percent_of_the_gap": -0.3}}, "formation_energy_from_the_elements_in_mid_gap": {"VASP_eV": 1.04, "dft_eV": 1.01, "difference_as_percent": -2.6}, "search_by_charge": {"+1": "It found no state more than 0.05 eV lower.", "0": "It found no state more than 0.05 eV lower."}}}, "HSE06": {"method": {"name": "HSE06 supercell at one k-point, with the atoms relaxed from where r²SCAN+rVV10 left them after a search in PBEsol, and corrected for its size, with r²SCAN+rVV10's changes of energy in a larger supercell of 96 atoms at four k-points", "program": "Our DFT code, after the semilocal runs in VASP 6.6.1, with our own scripts for the search, the relaxations and the size correction", "known_error": "As it's run here, against 45 measured levels of 3d metals on a site (19 in Si or Ge), this method was 0.18 eV off on average, or 16% of the gap (101% at worst), where guessing mid-gap is 24% off. Any that it didn't find in the gap (7) count as at its edge. That missed our pass mark, since it often mistook the change from one guest to another. As it's run here, 30 levels of 3d metals were 0.18 eV from measured ones on average, or 21% of their mean depth. Any that it didn't find in the gap (5) count as at its edge. The tests of the method as it's run here weren't blind: the calculation, and our rules for which values count, were refined after results on those cases had been seen, though nothing was fitted to them."}, "values": {"host_band_gap_eV": 1.04, "stable_charges": [0], "transition_levels": []}}, "DD-RSH-CAM": {"method": {"name": "DD-RSH-CAM supercell at one k-point, with the atoms relaxed from where r²SCAN+rVV10 left them after a search in PBEsol, and corrected for its size, with r²SCAN+rVV10's changes of energy in a larger supercell of 96 atoms at four k-points", "program": "Our DFT code, after the semilocal runs in VASP 6.6.1, with our own scripts for the search, the relaxations and the size correction", "known_error": "As it's run here, against 42 measured levels of 3d metals on a site (19 in Si or Ge), this method was 0.23 eV off on average, or 19% of the gap (89% at worst), where guessing mid-gap is 24% off. Any that it didn't find in the gap (7) count as at its edge. That missed our pass mark, since it often mistook the change from one guest to another. It gave no value for 3 more. As it's run here, 27 levels of 3d metals were 0.44 eV from measured ones on average, or 51% of their mean depth. We count that as a miss. Any that it didn't find in the gap (7) count as at its edge. It gave no value for 3 more, which may be the harder ones. The tests of the method as it's run here weren't blind: the calculation, and our rules for which values count, were refined after results on those cases had been seen, though nothing was fitted to them."}, "values": {"host_band_gap_eV": 1.15, "stable_charges": [0, -1], "transition_levels": [{"charges": "0/-1", "above_valence_band_eV": 1.02, "below_conduction_band_eV": 0.13}]}}}, "agreement": "The functionals r²SCAN+rVV10, HSE06 and DD-RSH-CAM disagree on whether this defect can turn positive (a donor level) or negative (an acceptor level): in r²SCAN+rVV10 it is stable at a charge of +1 and 0; in HSE06 at 0; in DD-RSH-CAM at 0 and −1. A level counts here however deep it is, and needn't dope the crystal. No level has a value in two of them. These results aren't independent: the hybrids start from r²SCAN+rVV10's structures and spins, or from each other's, and try no other charge, and r²SCAN+rVV10 takes HSE06's band edges.", "formation_energy_from_the_elements_in_mid_gap": {"about": "The guest comes from its element at 0 K, and any atom that it replaces returns to its own, so no compound limits their chemical potentials. The Fermi level is in the middle of HSE06's gap, and each method has its own lowest charge there. The elements have r²SCAN's structures and magnetic orders in each method, but for weak moments and moves worth under 0.05 eV, and any change that r²SCAN found in a larger supercell is added in each. Unless it's noted otherwise, the r²SCAN and rev-vdW-DF2 values are VASP's, shifted by our DFT code's difference from it on single points in r²SCAN. The HSE06 value comes from the same code and supercells as its levels, with no dispersion forces. The rev-vdW-DF2 value comes from single points in VASP on r²SCAN's structures and spins, at each charge within 0.5 eV of the lowest in r²SCAN. HSE06's and rev-vdW-DF2's formation energies haven't been checked against measurements. HSE06's value rests on elemental V, and a hybrid is poorly suited to a metal with partly filled d bands.", "r²SCAN+rVV10": {"program": "VASP, shifted towards our DFT code", "charge": 0, "energy_eV": 1.01}, "HSE06": {"program": "our DFT code", "charge": 0, "energy_eV": 0.45, "by_charge_with_fermi_level_at_valence_band_top_eV": {"0": 0.45}}, "rev-vdW-DF2": {"program": "VASP, shifted towards our DFT code", "charge": 0, "energy_eV": 1.51}, "agreement": {"on_the_sign": "they agree", "spread_eV": 1.06, "spread_as_percent_of_the_mean_size": 107}}, "explaining_quantities": {"about": "These are for the first supercell, and the charges that came out stable, except those whose energy is only an estimate. Each functional relaxes from the last one's structure, and stops once it's predicted to gain under 8 meV more (16 in r²SCAN, after its first step), so distances may be a few hundredths of an Å off its own minimum, or still the last one's. One k-point can split bonds that should be equal, by as much as 6% for a soft centre in a narrow gap, and so a splitting of that size doesn't show a real distortion. A guest's move off its site may be false too. Orbitals are Kohn–Sham ones at the supercell's one k-point, which misses the band edges, and count from that functional's own valence-band top with no correction for the cell's charge, so they aren't transition levels. The nearest atoms needn't all be bonded.", "host_band_edges_on_r²SCAN+rVV10's_structure_with_the_mean_potentials_aligned": {"r²SCAN+rVV10": {"valence_band_top_eV": 0.0, "conduction_band_bottom_eV": 0.74}, "HSE06": {"valence_band_top_eV": -0.17, "conduction_band_bottom_eV": 0.87}}, "host_static_permittivity_in_r²SCAN_principal_values": [13.6, 13.6, 13.6], "r²SCAN+rVV10": {"moments_and_shares": "within VASP's atomic spheres", "nearest_atoms_of_the_replaced_atom_Å": {"As": [2.48, 2.48, 2.48, 2.48]}, "by_charge": {"+1": {"nearest_atoms_Å": {"As": [2.43, 2.43, 2.43, 2.43]}, "guest_off_its_site_Å": 0.01, "largest_move_of_a_host_atom_Å": 0.07, "the_cell's_moment_μB": 1, "moment_on_the_guest_μB": 1.34, "highest_filled_orbital": {"eV": -0.32, "percent_on_the_guest": 51}, "lowest_empty_orbital": {"eV": 0.06, "percent_on_the_guest": 68}}, "0": {"nearest_atoms_Å": {"As": [2.48, 2.48, 2.48, 2.48]}, "guest_off_its_site_Å": 0.01, "largest_move_of_a_host_atom_Å": 0.01, "the_cell's_moment_μB": 2, "moment_on_the_guest_μB": 1.94, "highest_filled_orbital": {"eV": -0.18, "percent_on_the_guest": 59}, "lowest_empty_orbital": {"eV": 1.22, "percent_on_the_guest": 67}}}}, "HSE06": {"moments_and_shares": "Hirshfeld's and Voronoi's, in our DFT code", "nearest_atoms_of_the_replaced_atom_Å": {"As": [2.48, 2.48, 2.48, 2.48]}, "by_charge": {"0": {"nearest_atoms_Å": {"As": [2.5, 2.5, 2.5, 2.5]}, "guest_off_its_site_Å": 0.01, "largest_move_of_a_host_atom_Å": 0.03, "the_cell's_moment_μB": 2, "moment_on_the_guest_μB": 2.05, "highest_filled_orbital": {"eV": -0.49, "percent_on_the_guest": 4}, "lowest_empty_orbital": {"eV": 1.7, "percent_on_the_guest": 50}}}}, "DD-RSH-CAM": {"moments_and_shares": "Hirshfeld's and Voronoi's, in our DFT code", "nearest_atoms_of_the_replaced_atom_Å": {"As": [2.48, 2.48, 2.48, 2.48]}, "by_charge": {"0": {"nearest_atoms_Å": {"As": [2.51, 2.51, 2.51, 2.51]}, "guest_off_its_site_Å": 0.01, "largest_move_of_a_host_atom_Å": 0.04, "the_cell's_moment_μB": 2, "moment_on_the_guest_μB": 2.08, "highest_filled_orbital": {"eV": -0.51, "percent_on_the_guest": 1}, "lowest_empty_orbital": {"eV": 1.9, "percent_on_the_guest": 47}}, "-1": {"nearest_atoms_Å": {"As": [2.55, 2.55, 2.57, 2.57]}, "guest_off_its_site_Å": 0.16, "largest_move_of_a_host_atom_Å": 0.17, "the_cell's_moment_μB": 3, "moment_on_the_guest_μB": 2.72, "highest_filled_orbital": {"eV": 0.17, "percent_on_the_guest": 30}, "lowest_empty_orbital": {"eV": 2.49, "percent_on_the_guest": 6}}}}}, "structure": {"host": {"relaxed_in": "r²SCAN+rVV10", "relaxed_by": "our DFT code", "cell": {"a": 5.973}, "sites": [["In", "3c", 0, 0.5, 0.5], ["Al", "1a", 0, 0, 0], ["As", "4e", 0.2392, 0.2392, 0.2392]], "starting_structure": "an ordered model of a disordered alloy, made by putting other elements into a structure from the Materials Project or the Crystallography Open Database and relaxing it with the learned potential PET-OMat"}, "defect_in_r²SCAN+rVV10": {"supercell_vectors_Å": [[-5.973, -5.973, 5.973], [-5.973, 5.973, 5.973], [-5.973, 0.0, -11.945]], "the_16_nearest_atoms_from_the_guest_by_charge_Å": {"+1": [["As", 1.38, -1.43, -1.4], ["As", -1.37, -1.44, 1.39], ["As", -1.38, 1.42, -1.41], ["As", 1.4, 1.42, 1.4], ["In", -2.98, 0.0, 2.99], ["In", -3.0, 2.98, 0.0], ["In", 3.01, -0.02, 2.98], ["In", -2.99, -0.02, -3.0], ["In", 0.0, 3.0, 2.99], ["In", 3.01, 2.98, -0.02], ["In", -2.98, -3.01, -0.02], ["In", 0.04, -3.01, 2.99], ["In", 3.0, 0.0, -3.0], ["In", 3.0, -3.0, 0.0], ["In", -0.02, -3.0, -3.0], ["In", 0.02, 3.0, -3.01]], "0": [["As", 1.44, 1.43, 1.43], ["As", -1.42, 1.43, -1.44], ["As", 1.43, -1.43, -1.43], ["As", -1.43, -1.44, 1.43], ["In", -2.99, -0.01, 2.99], ["In", -2.99, 2.99, -0.01], ["In", 0.01, 2.99, 2.98], ["In", 0.01, -2.99, 2.98], ["In", 3.0, 0.0, 2.98], ["In", -2.99, 0.0, -3.0], ["In", 3.0, 2.99, -0.01], ["In", -2.98, -3.0, 0.0], ["In", 0.01, -2.99, -3.0], ["In", 0.0, 2.99, -3.0], ["In", 2.99, -3.0, -0.01], ["In", 3.0, -0.01, -3.0]]}}}, "notes": {"on all the methods": ["Charges from +2 to −4 were calculated, in a supercell of 48 atoms whose images lie 10.3 Å apart. There, at one mean-value k-point, away from Γ, VASP relaxed 50 defect structures with PBEsol, and then, with r²SCAN+rVV10, the best at each charge that the defect held. A relaxation stops, often at its first step in the second functional, once it is predicted to gain under 4 meV more in the first or 8 meV in the second (16 after its first step), and that gain is counted. One that runs out of steps may have up to 50 meV left. The size correction (after Kumagai and Oba) uses a static permittivity of 13.6. Of the structures in PBEsol, 16 began from random distortions, at charges of +2, +1, 0 and −1. Where PBEsol left other forms near the best there, the lowest few were relaxed in r²SCAN+rVV10 too. That stage found no clearly lower state that is counted.", "Only the nearest neighbours are listed, so longer bonds may be left out.", "Every value leaves out spin–orbit coupling, which in r²SCAN+rVV10 narrows the host's gap by 0.10 eV (14%).", "The host was relaxed with its symmetry kept. On a coarser k-mesh that both codes took, VASP's gap with the supercell's PAW files differs from our DFT code's in HSE06 by −0.013 eV (−1.3%), and in DD-RSH-CAM by −0.074 eV (−6.4%). The conduction-band bottom is set by our DFT code's gap, so depths below it from VASP's cells would change by as much against VASP's own.", "DD-RSH-CAM's share of exact exchange comes from the electronic permittivity in r²SCAN, and wasn't made self-consistent. Fitted to the screening in the random-phase approximation on r²SCAN's bands, its inverse range is 1.17 Å⁻¹.", "The search can still miss a lower structure. In 91 settled defects of a random sample, twelve further random starting structures at each charge that they held lowered the least energy at some Fermi level by over 0.1 eV in 11, in r²SCAN's first supercell. The median of those falls was 0.4 eV (17% of the gap), and the largest 1.9 eV. Counting unstable charges too, 27 of 424 states fell by over 0.1 eV. This record's values include no such further random structures.", "To scale any error here, 0.1 eV is 9.6% of this crystal's gap in HSE06. The tests and other runs of ours that the methods' notes cite mostly used earlier builds of the programs."], "on r²SCAN+rVV10": ["Aligned by the mean electrostatic potential, HSE06's valence-band top lies 0.17 eV below r²SCAN+rVV10's, and its conduction-band bottom 0.13 eV above r²SCAN+rVV10's, whose gap is 0.74 eV with the supercell's settings. Unless it is said below, a deep level stays put while those edges move, so its depth changes by that edge's shift.", "With r²SCAN+rVV10, VASP also relaxed the states that are stable or nearly so in a larger supercell, of 96 atoms whose images lie 14.6 Å apart, and corrected them likewise. That changed their energies by −0.27 eV at +2, −0.18 eV at +1 and −0.12 eV at 0. In that cell they and the perfect crystal were last relaxed with four k-points in place of one, which by itself changed their energies by up to 0.05 eV. The results include those changes, while the structures are the first cell's. Any other charge takes the change of the nearest one that was repeated. Counting from the valence-band top, the first cell alone gave no level in the gap. A still larger cell might move the formation energy by up to as much again, either way.", "No negative state was found to be stable in the gap (though the crossing (0/−1) lies only 0.30 eV inside the conduction band).", "At a charge of +1, with one unpaired electron and 79% of the atoms' spin on one V, it has 4 As at 2.43 Å, where Al had 4 As at 2.47 Å. At a charge of 0, with two unpaired electrons and 88% of the atoms' spin on one V, it has 4 As at 2.48 Å, where Al had 4 As at 2.47 Å.", "These energies put the crystal 8 meV per atom above its competing phases of other formulas, which is within the functional's error, so it is taken as level with them, which narrows the chemical potentials' range or fixes them.", "Where V has a partly filled d or f shell, its levels are less sure, since r²SCAN misplaces such a shell.", "With the Fermi level at the valence-band top, the formation energy is 4.64 eV at a charge of −2 and 7.12 eV at −3. By these runs those charges are never stable, and in a larger cell the defect may not keep them.", "At a charge of +2, where it isn't stable, the last carriers may be the band's own, which only so small a cell holds near the defect. The level (+1/0) lies inside r²SCAN's own valence band, and would leave the gap if it moved with that edge to HSE06's. The level (+1/0) lies so near the valence-band top that the charge +1 may not be stable.", "The chemical potentials rest on energies at 0 K in r²SCAN+rVV10, by our DFT code, of the elements, the host and any competing phases, each relaxed within its symmetry and searched for lower magnetic states in small cells. Those phases were picked from lists of known and predicted crystals by earlier calculations and learned potentials' estimates, so one may have been missed. Unmeasured cells that seem to be only the host with a little of the guest weren't counted.", "The formation energy depends only on the difference between the two chemical potentials, and other pairs may give the same."], "on HSE06": ["Our DFT code then relaxed the perfect cell and six of the defect's structures in HSE06, on the same lattice but without dispersion forces. The perfect cell's atoms hardly moved. The valence-band top and the gap of 1.04 eV are HSE06's by our DFT code for the crystal's own cell, whose atoms were relaxed likewise, but on a k-mesh and with its symmetry kept. That hardly changed the gap.", "At each structure's end our DFT code searched for a lower electronic state, with the net spin free. The atoms were held in that search, so it can miss a state that is lower only once they have moved. For the states that count it found none more than 0.03 eV lower.", "With r²SCAN+rVV10, VASP also relaxed the states that are stable or nearly so in a larger supercell, of 96 atoms whose images lie 14.6 Å apart, and corrected them likewise. That changed their energies by −0.27 eV at +2, −0.18 eV at +1 and −0.12 eV at 0. In that cell they and the perfect crystal were last relaxed with four k-points in place of one, which by itself changed their energies by up to 0.05 eV. HSE06 wasn't run in that cell, and its energies at those charges are given the same changes. Any other charge takes the change of the nearest one that was repeated.", "The defect is neutral at every Fermi level, with no level found in the gap. No positive state was found to be stable in the gap (though the crossing (+1/0) lies only 0.34 eV inside the valence band). No negative state was found to be stable in the gap (though the crossing (0/−1) lies only 0.15 eV inside the conduction band).", "Counting from the valence-band top, the study from r²SCAN+rVV10's energies, in the same gap, has (+1/0) at 0.02 eV.", "At a charge of 0, with two unpaired electrons and 94% of the atoms' spin on one V, it has 4 As at 2.50 Å, where Al had 4 As at 2.47 Å.", "The defect's own relaxation in HSE06 gained 0.01 eV at +2, 0.00 eV at +1, 0.01 eV at 0, 0.03 eV at −1, 0.02 eV at −2 and 0.02 eV at −3.", "Where V has a partly filled d or f shell, its levels are less sure, since its starting structures and spins come from semilocal functionals, and a hybrid too can misplace such a shell."], "on DD-RSH-CAM": ["Our DFT code then relaxed the perfect cell and six of the defect's structures in DD-RSH-CAM, on the same lattice but without dispersion forces. The perfect cell's atoms hardly moved. The valence-band top and the gap of 1.15 eV are DD-RSH-CAM's by our DFT code for the crystal's own cell, whose atoms were relaxed likewise, but on a k-mesh and with its symmetry kept. That hardly changed the gap. DD-RSH-CAM's share of exact exchange falls from 100% at short range to 9% at long range, which is the inverse of the crystal's electronic permittivity, and is half way between at 0.4 Å.", "At each structure's end our DFT code searched for a lower electronic state, with the net spin free. The atoms were held in that search, so it can miss a state that is lower only once they have moved. At a charge of +2 the state that counts is that search's, with opposed moments and no net spin, and lies 0.50 eV below the state with no net spin from which the search began, which is part of its gain on relaxing. At a charge of +1 the state that counts is that search's, with one unpaired electron, and lies 0.32 eV below the state with one unpaired electron from which the search began, which is part of its gain on relaxing.", "With r²SCAN+rVV10, VASP also relaxed the states that are stable or nearly so in a larger supercell, of 96 atoms whose images lie 14.6 Å apart, and corrected them likewise. That changed their energies by −0.27 eV at +2, −0.18 eV at +1 and −0.12 eV at 0. In that cell they and the perfect crystal were last relaxed with four k-points in place of one, which by itself changed their energies by up to 0.05 eV. DD-RSH-CAM wasn't run in that cell, and its energies at those charges are given the same changes. Any other charge takes the change of the nearest one that was repeated.", "As the Fermi level rises through the gap, the defect's charge goes from 0 to −1. (0/−1) lies 1.02 eV above the valence-band top and 0.13 eV below the conduction-band bottom. No positive state was found to be stable in the gap (though the crossing (+1/0) lies only 0.33 eV inside the valence band).", "Counting from the valence-band top, the study from r²SCAN+rVV10's energies, in HSE06's gap of 1.0 eV, has (+1/0) at 0.02 eV. That puts (+1/0) 1.02 eV below HSE06's conduction-band bottom.", "At a charge of 0, with two unpaired electrons and 94% of the atoms' spin on one V, it has 4 As at 2.51 Å, where Al had 4 As at 2.47 Å. At a charge of −1, with three unpaired electrons and 91% of the atoms' spin on one V, it has 4 As at 2.56 Å, where Al had 4 As at 2.47 Å.", "In DD-RSH-CAM some of the charge is in a band at a charge of −3, so that state is left out.", "The defect's own relaxation in DD-RSH-CAM gained 0.50 eV at +2, 0.35 eV at +1, 0.02 eV at 0, 0.08 eV at −1 and 0.13 eV at −2.", "Where V has a partly filled d or f shell, its levels are less sure, since its starting structures and spins come from semilocal functionals, and a hybrid too can misplace such a shell."]}, "run_times": ["HSE06 single point, with a search for lower states, in our DFT code (48 atoms): 199 s on 8 vCPUs (AMD EPYC).", "HSE06 relaxation, with a search for lower states, in our DFT code, 7 runs (48 atoms): 180 to 3,095 s each on 8 vCPUs (AMD EPYC, Intel Xeon).", "HSE06 band edges of the host in our DFT code, 2 runs (8 atoms): 14 to 26 s each on 16 vCPUs (AMD EPYC, Intel Xeon).", "HSE06 relaxation of the host's own cell in our DFT code (8 atoms): 22 s on 8 vCPUs (Intel Xeon).", "DD-RSH-CAM single point, with a search for lower states, in our DFT code (48 atoms): 219 s on 8 vCPUs (AMD EPYC).", "DD-RSH-CAM relaxation, with a search for lower states, in our DFT code, 7 runs (48 atoms): 167 to 5,401 s each on 8 vCPUs (AMD EPYC, Intel Xeon).", "DD-RSH-CAM band edges of the host in our DFT code, 2 runs (8 atoms): 13 to 25 s each on 16 vCPUs (AMD EPYC, Intel Xeon).", "DD-RSH-CAM relaxation of the host's own cell in our DFT code (8 atoms): 57 s on 8 vCPUs (Intel Xeon).", "HSE06 single point of a reference in our DFT code, 2 runs (1 atoms): 7 to 14 s each on 8 vCPUs (AMD EPYC).", "r²SCAN+rVV10 single point, with a search for lower states, in our DFT code, 3 runs (48 atoms): 31 to 224 s each on 8 vCPUs (AMD EPYC, Intel Xeon).", "r²SCAN+rVV10 single point of a reference in our DFT code, 2 runs (1 atoms): 3 to 4 s each on 8 vCPUs (AMD EPYC)."]}